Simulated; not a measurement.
{"formula": "Y4MgZn2Al", "space_group": "R-3m", "property": "relaxed structure and formation energy", "method": {"name": "r²SCAN", "program": "dft", "known_error": "On alloys and other crystals with few anions or none in our tests, it missed measured formation enthalpies by 0.05 eV per atom and volumes by 1.5% on average. Its competing phases and elements may have used any of our builds. Put on one zero, their energies agreed within 0.13 meV per atom in nine of ten, but about one magnetic run in fifty ended in another state."}, "notes": ["A learned potential took the relaxation's first steps, and DFT finished it. No distortion of lower symmetry was looked for, except any that an order of spins or orbitals brings, so the crystal may be unstable against one.", "The hull is built from a list of measured and predicted phases of these elements, in the same method. Most of those were relaxed by a learned potential and then loosely by DFT, which in a few left the potential's cell as it was.", "In our tests the cohesive energies of 22 transition metals missed by 0.4 eV per atom on average, and a compound carries its elements' errors in proportion.", "The states at the Fermi level are averaged over about 0.1 eV.", "A label such as Y1 counts that element's sites, in the structure's order.", "The formation energy is relative to hcp Y (ferromagnetic in r²SCAN, unlike the real metal; the moments lower that metal by about 40 meV per Y atom), hcp Mg, hcp Zn and fcc Al.", "Our list of phases has no other structure of this formula, so none was compared."], "values": {"formation_energy_eV_per_atom": -0.317, "energy_above_hull_meV_per_atom": 34, "cohesive_energy_eV_per_atom": 3.41, "band_gap_eV": 0.0, "states_at_fermi_level_per_eV_per_atom": 0.85, "unenhanced_sommerfeld_coefficient_mJ_per_K2_per_mol_of_atoms": 2.0, "density_g_per_cm3": 4.63, "volume_Å3_per_atom": 24.12, "magnetic_order": "none", "dimensions_of_bonding": 3, "is_polar": false, "nearest_neighbours_Å": {"Y–Al": 3.06, "Y–Zn": 3.07, "Y–Mg": 3.18}, "neighbours": {"Y1": "3 Al at 3.12 Å, 4 Zn (1 at 3.24 and 3 at 3.25 Å), 1 Mg at 3.25 Å and 6 Y (3 at 3.54 and 3 at 3.63 Å)", "Y2": "1 Al at 3.06 Å, 4 Zn (3 at 3.07 and 1 at 3.08 Å), 3 Mg at 3.18 Å and 3 Y at 3.63 Å", "Mg": "8 Y (6 at 3.18 and 2 at 3.25 Å)", "Zn": "8 Y at 3.07 to 3.25 Å", "Al": "8 Y (2 at 3.06 and 6 at 3.12 Å) [cube]"}, "shortest_distances_of_other_pairs_Å": {"Mg–Zn": 3.54, "Zn–Al": 3.74}, "lowest_mixture_of_other_formulas": [{"formula": "YZn", "space_group": "Pm-3m", "share_of_atoms": 0.5, "formation_energy_eV_per_atom": -0.385, "structure_is_from": "the Materials Project"}, {"formula": "Y2MgAl", "space_group": "Fm-3m", "share_of_atoms": 0.5, "formation_energy_eV_per_atom": -0.319, "structure_is_from": "the Materials Project"}], "energy_above_that_mixture_meV_per_atom": 34}, "structure": {"cell": {"a": 5.143, "c": 25.265}, "sites": [["Y", "6c", 0, 0, 0.1285], ["Y", "6c", 0, 0, 0.3789], ["Mg", "3a", 0, 0, 0], ["Zn", "6c", 0, 0, 0.2568], ["Al", "3b", 0, 0, 0.5]], "relaxed_in": "r²SCAN", "before_relaxation": {"source": "a calculated one from the Alexandria database", "space_group": "R-3m", "cell": {"a": 5.151, "c": 25.318}, "sites": [["Y", "6c", 0, 0, 0.1281], ["Y", "6c", 0, 0, 0.3786], ["Mg", "3a", 0, 0, 0], ["Zn", "6c", 0, 0, 0.2557], ["Al", "3b", 0, 0, 0.5]]}}, "notes_on_the_results": {"notes": ["No lower state came from starting with parallel or opposed spins."]}, "run_times": {"relaxation_and_ground_state": ["The learned potential PET-MAD, first guess at the structure, which DFT may not use (8 atoms): 16 s on 4 vCPUs (AMD EPYC).", "r²SCAN single point, 12 runs (8 atoms): from 7 s (49 k-points, spin-polarised) to 17 s (196 k-points, spin-polarised, light settings) on 4 vCPUs (AMD EPYC), summing to 2.6 min.", "r²SCAN single point, 4 runs (16 atoms, 98 k-points, spin-polarised, light settings): 6 to 9 s each on 16 vCPUs (AMD EPYC), summing to 31 s.", "r²SCAN relaxation (8 atoms, 242 k-points, 4 steps): 8 s on 16 vCPUs (AMD EPYC).", "r²SCAN single point with band energies (8 atoms, 256 k-points, bands at 150 k-points): 6 s on 16 vCPUs (AMD EPYC).", "Together these used 24 vCPU-minutes."]}}